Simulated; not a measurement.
{"formula": "Ba6SeS5", "space_group": "C2/m", "property": "effective masses", "method": {"name": "r²SCAN+rVV10 without spin–orbit coupling or phonons, as the bare bands' conductivity masses, averaged over each edge's carriers at 300 K", "program": "The DFT code and BoltzTraP2 26.3.1", "known_error": "In our tests against HSE06 with spin–orbit coupling, r²SCAN's mean masses were 8% off for the electrons of 12 semiconductors and 13% off for the holes of nine, which were mostly too light."}, "notes": ["A carrier's mass is the harmonic mean over directions.", "The distance to the next band is the least at one k-point, among the states within 0.1 eV of the edge.", "Coordinates of k are in the reciprocal axes of the conventional cell.", "The remaining notes are on the crystal's structure and ground state.", "The gap in r²SCAN+rVV10 is typically 20 to 30% too narrow, by our tests."], "structure": {"cell": {"a": 7.873, "b": 13.637, "c": 7.872, "beta": 109.48}, "sites": [["Ba", "4i", 0.2542, 0, 0.7465], ["Ba", "8j", 0.2465, 0.3306, 0.7478], ["Se", "2a", 0, 0, 0], ["S", "2d", 0, 0.5, 0.5], ["S", "4g", 0, 0.3332, 0], ["S", "4h", 0, 0.1658, 0.5]], "relaxed_in": "r²SCAN+rVV10", "starting_structure": "a calculated one from the Alexandria database"}, "values": {"electron_mass_mₑ": 0.44, "electron_density_of_states_mass_mₑ": 1.1, "effective_density_of_conduction_states_at_300_K_per_cm3": 2.8e+19, "conduction_bottom_at": "zone-boundary point k = (0.5, 0.5, −0.5)", "distance_to_the_next_conduction_band_eV": 0.54, "hole_mass_mₑ": 0.91, "hole_masses_by_direction_mₑ": {"at 10° from [10−1]": 0.84, "along b": 0.95, "at 10° from [101]": 0.96}, "hole_density_of_states_mass_mₑ": 2.7, "effective_density_of_valence_states_at_300_K_per_cm3": 1.1e+20, "valence_top_at": "Γ", "distance_to_the_next_valence_band_eV": 0.0}, "ground_state": {"method": "r²SCAN+rVV10", "program": "dft", "energy_above_hull_meV_per_atom": 3, "magnetic_order": "none"}, "run_times": {"this_property": ["r²SCAN+rVV10 single point with band energies, 6 runs (12 atoms, 3×3×3 k-mesh): from 11 s (bands at 46 k-points) to 27 s (bands at 320 k-points) on 16 vCPUs (AMD EPYC), summing to 1.9 min.", "BoltzTraP2, band interpolation and Boltzmann transport (12 atoms, 9 bands, 808 irreducible k-points): 37 s on 4 vCPUs (AMD EPYC).", "Together these used 33 vCPU-minutes."]}}